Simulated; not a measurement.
{"what": "The least recoil energy that knocks F off a surface, as in sputtering and in the ion step of plasma atomic layer etching", "surface": "hydroxylated monoclinic HfO₂(001), with 7.6 bridging OH per nm², then modified (OH replaced by F: 1 in the cell, or 0.9 per nm²)", "kick": "It's given to the F atom, along the outward normal.", "series": "Other records change the material, its ending, the modifier, its coverage, the kicked atoms or the angle.", "method": "Born–Oppenheimer molecular dynamics in plane-wave PAW DFT, with r²SCAN in VASP, a cutoff of 400 eV and no dipole correction. It has Γ alone, Gaussian smearing of 0.08 eV, whose free energy it follows, and the PAW files F, H, Hf_pv and O.", "search": "The kicked atoms are given one common velocity, and the rest start still, at 0 K. Velocity Verlet moves them on VASP's forces, with no thermostat and a time step that keeps each move under about 0.1 Å. As bonds stretch, the electrons are solved again from spin-polarised starts, and a lower state is taken. A trial near the threshold then goes back to about where that state became the lower. The energy that it still gains is added to the outward motion of the kicked atoms and their ligands. A trial ends once the leading atom has turned back, or has come clear, with whatever it carries, by 2.5 Å more than the covalent radii's sum and at least 4 Å, or by 0.8 Å less once it's over the whole slab and pulled by under 0.2 eV/Å. One that does neither in 1.6 ps or 700 steps, or that nears the slab's next image, counts as not leaving. One that is clear counts as leaving if it has energy to spare. That is its kinetic energy along the normal, less the binding that remains and the numerical drift of the total energy, of which a hot molecule, or one with atoms that weren't kicked, is charged only its rise's share. The binding comes from the slab and the fragment calculated apart, each neutral and as it stands. Kicks are tried until one that takes it off and one that doesn't lie within 6%. That assumes that a stronger kick never does less, which can fail where the atom runs into others or can take them with it. Where that seemed likely, a weaker kick was tried too.", "limits": "This is one site and one direction, and counts only the first flight. What leaves is taken to be neutral, and the electrons stay in their lowest state that was found. Their total spin is free to change, which a real flight may be too quick for, and would then cost more. There are no vibrations, which would spread the threshold, and no spin–orbit coupling, which would lower it for a heavy open-shell atom. It isn't the ion energy at which sputtering begins, since an ion passes on only part of its energy, and that has to be turned outwards.", "check_against_measurements": "Three thresholds in r²SCAN were checked against electron-beam damage. A threshold's largest part is the energy to free an atom, which was checked by 24 elements' cohesive energies, without zero-point or spin–orbit terms. In r²SCAN those are a mean of 0.36 eV (6%) off, and the differences between elements 0.51 eV (25%), of which 94% have the right sign. The three thresholds meet the marks that were set beforehand, and those differences miss theirs, of 20%. Neither check has a surface of this sort, so it's unchecked.", "slab": "Hf₃₂FH₁₅O₇₁, over 106 Å². The slab was cut from the bulk crystal, with 4 trilayers, of which the lowest is held. Water was split on it, at places that were sought with the learned potential PET-MAD and ranked in r²SCAN+rVV10. Its back has the same ending, which is held too. The modified layer is the lowest, in r²SCAN+rVV10 in our DFT code, of those that learned potentials proposed after 5,023 trial structures. A plasma leaves a layer that is less ordered, and often thicker. Its lattice is r²SCAN+rVV10's, from our DFT code. Its free atoms were relaxed in r²SCAN in VASP, to a largest force of 0.03 eV/Å.", "threshold_in_r²SCAN": {"eV": 9.03, "between_eV": [9.022, 9.518], "found": "where the spare energy vanishes, by interpolation", "the_F_leaves_just_above_it_as": "F", "ratio_to_the_frozen_removal_energy": 1.23}, "doubts": ["Some of these results are doubtful; see the notes after them."], "the_kicked_atoms": {"about": "In r²SCAN, before the kick. Bonds are judged by distance, up to 1.25 times the covalent radii's sum, but none is counted between a compound's cations, and only one for an H on a non-metal. Bader's charges scatter by about 0.1 e between like atoms.", "kicked_mass_Da": 19.0, "depth_of_the_F_under_the_highest_atom_Å": 0.6, "bonds_to_the_rest_Å": {"F–Hf": [2.1, 2.16]}, "Bader_charges_e": {"the_kicked_F": -0.75, "mean_of_the_atoms_that_hold_it": {"Hf": 2.62}}, "the_slab's_gap_on_these_k_points_eV": 4.87}, "frozen_removal_energy": {"about": "The energy to take the kicked atoms far away with every atom frozen, theirs and the slab's, as single points on the r²SCAN structure. The slab and the free atoms are each neutral, and each the lowest that a few starting spins led to. The other methods start from r²SCAN's electronic states, and only rVV10 has long-range dispersion. Nothing relaxes, so it's more than a desorption energy.", "eV": {"r²SCAN": 7.32, "r²SCAN+rVV10": 7.4, "PBEsol": 7.54, "RPBE": 6.74, "HSE06": 7.06}, "the_methods": "agree that it costs energy", "spread_eV": 0.8, "spread_%_of_r²SCAN's": 11.0, "moments_in_r²SCAN_μB": {"free F": 1, "the slab that is left": 1.0}}, "trials_in_r²SCAN": [{"kick_eV": 9.022, "outcome": "F comes clear, but would fall back", "after_fs": 61, "steps_calculated": 47, "highest_rise_Å": 4.08, "kinetic_energy_along_the_normal_eV": 2.59, "binding_that_remains_eV": 2.47, "spare_eV": -0.01, "gained_by_changes_of_spin_state_eV": 0.01, "drift_of_the_total_energy_%_of_the_kick": 1.4}, {"kick_eV": 9.518, "outcome": "F leaves", "after_fs": 57, "steps_calculated": 46, "highest_rise_Å": 4.07, "kinetic_energy_along_the_normal_eV": 3.07, "binding_that_remains_eV": 2.43, "spare_eV": 0.52, "gained_by_changes_of_spin_state_eV": 0.01, "drift_of_the_total_energy_%_of_the_kick": 1.1}, {"kick_eV": 10.55, "outcome": "F leaves", "after_fs": 51, "steps_calculated": 45, "highest_rise_Å": 4.02, "kinetic_energy_along_the_normal_eV": 4.12, "binding_that_remains_eV": 2.37, "spare_eV": 1.65, "gained_by_changes_of_spin_state_eV": 0.01, "drift_of_the_total_energy_%_of_the_kick": 1.0}], "the_slowest_flight_that_left": {"about": "In r²SCAN, after the kick of 9.518 eV. The rise, the kinetic energy and the pull are along the normal, for the centre of mass of the kicked atoms with any ligands that hung on them, less any that have broken away. Their moment is that within the PAW spheres, which hold only part of it.", "columns": ["fs", "rise_Å", "kinetic_energy_eV", "the_cell's_potential_energy_eV", "pull_back_eV_per_Å", "moment_μB"], "rows": [[5.58, 0.54, 8.56, 0.98, 2.81, 0.0], [11.61, 1.07, 7.0, 2.48, 2.82, 0.0], [17.13, 1.52, 5.88, 3.49, 2.27, 0.0], [24.39, 2.05, 4.87, 4.37, 1.57, 0.0], [32.31, 2.59, 4.16, 5.03, 1.13, 0.0], [39.35, 3.03, 3.72, 5.41, 0.91, 0.0], [48.25, 3.56, 3.32, 5.73, 0.63, 0.0], [57.25, 4.07, 3.07, 5.87, 0.32, 0.2]], "hardest_pull_eV_per_Å": 2.99, "at_a_rise_of_Å": 0.89, "as_F_comes_clear": {"angle_from_the_normal_deg": 9, "kinetic_energy_of_its_sideways_motion_eV": 0.07, "kinetic_energy_of_the_slab_eV": 0.62, "largest_move_of_an_atom_of_the_slab_Å": 0.82}}, "least_energy_of_a_particle_that_could_give_the_kick": {"about": "By the kinematics of one elastic head-on collision, from the r²SCAN threshold. They hold only for one direct hit from behind the atom, as by an electron that has crossed a thin foil, and aren't thresholds for a plasma's ions.", "an_ion_eV": {"He": 15.7, "Ne": 9.04, "Ar": 10.3, "Kr": 15.0, "Xe": 20.4}, "an_electron_keV": 73.0}, "tests_of_the_method": {"The frozen removal energy in r²SCAN on a shifted 2×2 mesh": {"eV": 7.33, "difference_eV": 0.01, "difference_%": 0.1}}, "structure": {"about": "In Å, with atoms counted from 0.", "cell": [[10.179, 0.0, 0.0], [0.0, 10.368, 0.0], [0.0, 0.0, 25.5]], "symbols": ["H", "H", "H", "H", "O", "O", "O", "O", "H", "H", "H", "H", "O", "O", "O", "O", "O", "O", "O", "O", "Hf", "Hf", "Hf", "Hf", "Hf", "Hf", "Hf", "Hf", "O", "O", "O", "O", "O", "O", "O", "O", "O", "O", "O", "O", "O", "O", "O", "O", "Hf", "Hf", "Hf", "Hf", "Hf", "Hf", "Hf", "Hf", "O", "O", "O", "O", "O", "O", "O", "O", "O", "O", "O", "O", "O", "O", "O", "O", "Hf", "Hf", "Hf", "Hf", "Hf", "Hf", "Hf", "Hf", "O", "O", "O", "O", "O", "O", "O", "O", "O", "O", "O", "O", "O", "O", "O", "O", "Hf", "Hf", "Hf", "Hf", "Hf", "Hf", "Hf", "Hf", "O", "O", "O", "O", "O", "O", "O", "O", "H", "H", "H", "O", "O", "H", "H", "O", "F", "H", "H"], "positions": [[8.379, 7.145, 2.0], [3.289, 7.146, 2.0], [3.292, 1.962, 2.0], [8.381, 1.962, 2.001], [8.919, 6.507, 2.472], [3.829, 6.508, 2.472], [8.92, 1.324, 2.473], [3.831, 1.323, 2.473], [0.564, 5.377, 2.64], [0.565, 0.193, 2.641], [5.654, 0.192, 2.641], [5.653, 5.374, 2.643], [9.429, 9.07, 2.774], [4.34, 9.07, 2.774], [9.429, 3.885, 2.775], [4.339, 3.886, 2.775], [1.187, 5.975, 3.099], [6.277, 0.791, 3.099], [1.188, 0.791, 3.1], [6.276, 5.973, 3.1], [2.993, 4.966, 3.691], [8.083, 4.966, 3.691], [2.994, 10.15, 3.691], [8.083, 10.15, 3.691], [10.158, 7.59, 3.924], [5.069, 7.59, 3.924], [10.158, 2.406, 3.924], [5.069, 2.406, 3.925], [1.733, 8.621, 4.218], [6.823, 8.621, 4.218], [6.823, 3.437, 4.218], [1.733, 3.438, 4.218], [3.592, 6.409, 5.028], [8.681, 6.409, 5.028], [3.591, 1.225, 5.029], [8.681, 1.225, 5.029], [4.026, 9.074, 5.31], [9.115, 3.89, 5.31], [4.026, 3.89, 5.31], [9.116, 9.075, 5.31], [0.815, 6.826, 5.825], [5.904, 6.825, 5.827], [5.904, 1.641, 5.827], [0.815, 1.642, 5.827], [7.548, 7.954, 6.194], [2.458, 7.956, 6.193], [7.547, 2.77, 6.194], [2.459, 2.77, 6.194], [4.701, 5.403, 6.651], [9.791, 5.404, 6.65], [4.7, 0.219, 6.651], [9.79, 0.22, 6.651], [6.381, 4.251, 6.946], [1.292, 9.438, 6.944], [6.382, 9.437, 6.944], [1.294, 4.253, 6.942], [8.224, 6.512, 7.584], [3.135, 6.514, 7.584], [8.224, 1.329, 7.585], [3.135, 1.328, 7.586], [3.616, 9.026, 7.873], [8.706, 9.025, 7.873], [8.707, 3.842, 7.873], [3.619, 3.839, 7.874], [0.37, 6.095, 8.511], [5.459, 0.911, 8.516], [5.455, 6.093, 8.518], [0.367, 0.913, 8.517], [2.052, 10.131, 8.808], [2.054, 4.946, 8.805], [7.143, 10.127, 8.805], [7.141, 4.946, 8.809], [9.381, 7.58, 9.262], [4.286, 7.585, 9.261], [9.382, 2.406, 9.26], [4.292, 2.398, 9.265], [0.854, 8.699, 9.616], [5.946, 8.696, 9.615], [5.948, 3.509, 9.622], [0.857, 3.515, 9.616], [2.72, 6.458, 10.151], [7.806, 6.463, 10.15], [2.724, 1.274, 10.155], [7.817, 1.273, 10.153], [8.263, 9.12, 10.433], [3.166, 9.125, 10.429], [8.258, 3.948, 10.431], [3.169, 3.94, 10.428], [10.097, 6.924, 11.24], [5.007, 6.936, 11.241], [10.095, 1.754, 11.246], [5.016, 1.739, 11.254], [6.755, 7.94, 11.522], [1.667, 7.946, 11.527], [6.768, 2.761, 11.528], [1.676, 2.767, 11.526], [8.845, 0.222, 11.753], [3.745, 0.212, 11.776], [3.746, 5.401, 11.77], [8.826, 5.411, 11.781], [5.564, 4.393, 12.313], [0.466, 9.583, 12.305], [5.568, 9.573, 12.337], [0.468, 4.391, 12.323], [7.46, 6.484, 12.678], [2.417, 6.497, 12.692], [2.417, 1.316, 12.693], [7.507, 1.286, 12.696], [6.189, 5.006, 12.762], [6.201, 10.21, 12.739], [1.09, 4.982, 12.796], [2.897, 9.05, 12.967], [2.906, 3.868, 12.967], [3.413, 3.229, 13.478], [1.086, 10.16, 12.8], [7.996, 3.854, 12.966], [8.0, 9.046, 12.897], [3.389, 8.414, 13.499], [8.514, 3.229, 13.485]], "held_atoms": [0, 1, 2, 3, 4, 5, 6, 7, 8, 9, 10, 11, 12, 13, 14, 15, 16, 17, 18, 19, 20, 21, 22, 23, 24, 25, 26, 27, 28, 29, 30, 31, 32, 33, 34, 35], "kicked_atoms": [116], "direction_of_the_kick": [0, 0, 1], "moves_of_over_0.2_Å_by_the_end_of_the_trial_at_9.518_eV": {"O 84": [0.02, -0.11, 0.35], "O 102": [0.21, -0.1, 0.19], "O 104": [0.17, 0.18, 0.08], "H 108": [-0.03, -0.18, 0.18], "H 109": [-0.13, -0.45, 0.67], "H 113": [-0.14, 0.06, 0.15], "H 114": [-0.14, -0.31, 0.29], "F 116": [-0.07, 0.31, 4.07], "H 117": [-0.25, 0.14, 0.26], "H 118": [-0.32, 0.24, 0.3]}}, "notes_on_the_results": {"doubts": ["At 9.022 eV much binding remained where the trajectory stopped, 2.47 eV (27% of the kick). That usually means that the fragment still shares charge with the slab, which r²SCAN exaggerates. Any further loss to the slab is neglected.", "At 9.518 eV much binding remained where the trajectory stopped, 2.43 eV (26% of the kick). That usually means that the fragment still shares charge with the slab, which r²SCAN exaggerates. Any further loss to the slab is neglected."]}, "run_times": ["r²SCAN relaxation in VASP (119 atoms): 704 s on 32 vCPUs (Intel Xeon).", "single point in VASP (r²SCAN), 7 runs (118 to 119 atoms): 107 to 887 s each on 32 vCPUs (AMD EPYC, Intel Xeon).", "single points of a free atom or molecule in VASP, in several spin states (r²SCAN) (1 atoms): 45 s on 16 vCPUs (AMD EPYC).", "a leg of a r²SCAN trajectory in VASP, 6 runs (119 atoms): 1,315 to 5,372 s each on 32 vCPUs (AMD EPYC, Intel Xeon).", "single points in VASP (r²SCAN, r²SCAN+rVV10, PBEsol, RPBE), 2 runs (118 to 119 atoms): 193 to 375 s each on 32 vCPUs (AMD EPYC, Intel Xeon).", "single points of a free atom or molecule in VASP, in several spin states (r²SCAN, r²SCAN+rVV10, PBEsol, RPBE) (1 atoms): 59 s on 16 vCPUs (AMD EPYC).", "r²SCAN single point in VASP, with Bader's charges by critic2 (119 atoms): 133 s on 32 vCPUs (AMD EPYC).", "single points in VASP (r²SCAN, HSE06), 2 runs (118 to 119 atoms): 738 to 1,448 s each on 32 vCPUs (AMD EPYC, Intel Xeon).", "single points of a free atom or molecule in VASP, in several spin states (r²SCAN, HSE06) (1 atoms): 47 s on 16 vCPUs (AMD EPYC)."]}